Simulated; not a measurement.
{"formula": "PdHg", "space_group": "P2_13", "property": "relaxed structure and formation energy", "method": {"name": "r²SCAN", "program": "our DFT code", "known_error": "On alloys and other crystals with few anions or none in our tests, it missed measured formation enthalpies by 0.05 eV per atom and volumes by 1.5% on average. Its competing phases and elements may have used any of our builds. Put on one zero, their energies agreed within 0.13 meV per atom in nine of ten, but about one magnetic run in fifty ended in another state."}, "notes": ["A learned potential took the relaxation's first steps, and DFT finished it. No distortion of lower symmetry was looked for, except any that an order of spins or orbitals brings, so the crystal may be unstable against one.", "The values with spin–orbit coupling rest on a further run, with no atom moved. All the others leave it out. In our tests on six compounds, our DFT code and VASP differed by 0.01 eV per atom on average in the coupling's effect on the formation energy.", "The hull is built from a list of measured and predicted phases of these elements, in the same method. Most of those were relaxed by a learned potential and then loosely by DFT, which in a few left the potential's cell as it was.", "In our tests the cohesive energies of 22 transition metals missed by 0.4 eV per atom on average, and a compound carries its elements' errors in proportion.", "The states at the Fermi level are averaged over about 0.1 eV.", "A real form can lie above another if it is made at high pressure or temperature. DFT can also misrank two forms, as r²SCAN puts rutile above anatase, and hcp Co above bcc."], "caution": "Some of these results are doubtful; see the notes after them.", "values": {"formation_energy_eV_per_atom": -0.15, "energy_above_hull_meV_per_atom": 74, "cohesive_energy_eV_per_atom": 2.43, "band_gap_eV": 0.0, "states_at_fermi_level_per_eV_per_atom": 0.41, "unenhanced_sommerfeld_coefficient_mJ_per_K2_per_mol_of_atoms": 0.97, "density_g_per_cm3": 14.08, "volume_Å3_per_atom": 18.11, "magnetic_order": "none", "formation_energy_with_spin_orbit_eV_per_atom": -0.18, "band_gap_with_spin_orbit_eV": 0.0, "states_at_fermi_level_with_spin_orbit_per_eV_per_atom": 0.4, "dimensions_of_bonding": 3, "is_polar": false, "nearest_neighbours_Å": {"Pd–Hg": 2.79}, "neighbours": {"Pd": "7 Hg (3 at 2.79, 1 at 2.81 and 3 at 2.83 Å) and 6 Pd at 3.24 Å", "Hg": "7 Pd (3 at 2.79, 1 at 2.81 and 3 at 2.83 Å) and 6 Hg at 3.25 Å"}, "lowest_mixture_of_other_formulas": [{"formula": "Pd4Hg3", "space_group": "R-3", "share_of_atoms": 0.7, "formation_energy_eV_per_atom": -0.209, "structure_is_from": "Alexandria"}, {"formula": "PdHg2", "space_group": "P4/mmm", "share_of_atoms": 0.3, "formation_energy_eV_per_atom": -0.178, "structure_is_by_analogy": true}], "energy_above_that_mixture_meV_per_atom": 50}, "measured": ["Measured on PdHg (potarite, P4/mmm): density 14.88 g/cm³.", "Measured on PdHg (potarite, P4/mmm): density 15.09 g/cm³ (calculated from cell, X-ray).", "Measured on PdHg (P4/mmm): formation enthalpy -11.3 kcal/mol.", "Measured on HgPd (P4/mmm): volume 16.95 Å³/atom (diffraction).", "Measured on HgPd (P4/mmm): volume 16.91 Å³/atom (diffraction)."], "structure": {"cell": {"a": 5.252}, "sites": [["Pd", "4a", 0.3474, 0.3474, 0.3474], ["Hg", "4a", 0.6566, 0.6566, 0.6566]], "relaxed_in": "r²SCAN", "before_relaxation": {"source": "a calculated one from the Materials Project", "space_group": "P2_13", "cell": {"a": 5.323}, "sites": [["Pd", "4a", 0.3475, 0.3475, 0.3475], ["Hg", "4a", 0.6564, 0.6564, 0.6564]]}}, "notes_on_the_results": {"notes": ["In a separate calculation of its elastic constants at 0 K, a strain lowered the structure's energy, so it came out mechanically unstable. These values are for it undistorted.", "The formation energy is relative to fcc Pd (ferromagnetic in r²SCAN, unlike the real metal; the moments lower that metal by about 10 meV per Pd atom) and solid Hg.", "The crystal lies 74 meV per atom above another structure of this formula, a measured one (COD 9004221) in space group P4/mmm. That structure has a formation energy of −0.225 eV per atom and 17.5 Å³ per atom, and is listed with 2 atoms in its primitive cell. On its own mesh of k-points, that structure's gap is zero in r²SCAN.", "The relaxed crystal is itself among the listed phases, one from the Materials Project, and the Materials Project or the COD lists a sample in its space group.", "No lower state came from starting with parallel spins."]}, "run_times": {"relaxation_and_ground_state": ["Our DFT code, r²SCAN single point, 5 runs (8 atoms): from 8 s (250 k-points, light settings) to 22 s (686 k-points) on 4 vCPUs (Intel Xeon), summing to 64 s.", "Our DFT code, r²SCAN relaxation (8 atoms, 250 k-points, 4 steps): 10 s on 4 vCPUs (AMD EPYC).", "Our DFT code, r²SCAN single point with band energies (8 atoms, 432 k-points, bands at 100 k-points): 29 s on 4 vCPUs (Intel Xeon 6975P-C).", "Our DFT code, r²SCAN single point with density of states (8 atoms, 128 k-points, 1,024-point k-mesh for the density of states): 9 s on 4 vCPUs (AMD EPYC).", "Our DFT code, r²SCAN+SOC single point with density of states (8 atoms, 128 k-points, 1,024-point k-mesh for the density of states): 31 s on 4 vCPUs (Intel Xeon 6975P-C).", "Together these used 9.5 vCPU-minutes."]}}